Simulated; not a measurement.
{"formula": "Ca5Mg4Zn", "space_group": "P4/mmm", "property": "Bader charges", "method": {"name": "r²SCAN, with Bader's analysis of the density", "program": "our DFT code", "known_error": "In our tests on over 100 crystals, our DFT code's and VASP's mean charges of an element differed by 0.01 e in the median, and by about 0.3 e at most, in perchlorates, where our DFT code's match a calculation with all the electrons."}, "notes": ["Sites are numbered by element in the order of the structure's list, and are given only where an element's atoms differ by 0.05 e or more.", "A Bader charge is not an oxidation state: in a salt it's usually smaller, and in an alloy it also counts how the atoms share the space.", "Our own script averages the atoms' charges, and gives any maximum of the density on a bond between two like atoms of a non-metal or metalloid to those atoms.", "Electrons between the atoms, as in an electride, count as an atom's unless the density has a maximum there."], "structure": {"cell": {"a": 3.854, "c": 20.084}, "sites": [["Ca", "1a", 0, 0, 0], ["Ca", "2g", 0, 0, 0.2065], ["Ca", "2g", 0, 0, 0.4139], ["Mg", "2h", 0.5, 0.5, 0.1032], ["Mg", "2h", 0.5, 0.5, 0.3095], ["Zn", "1d", 0.5, 0.5, 0.5]], "relaxed_in": "r²SCAN", "starting_structure": "a calculated one from the Alexandria database"}, "values": {"mean_charges_e": {"Ca": 1.22, "Mg": -1.13, "Zn": -1.56}, "charges_of_unlike_sites_e": {"Ca1": 1.19, "Ca2": 1.19, "Ca3": 1.25, "Mg1": -1.19, "Mg2": -1.07}, "mean_basin_volumes_Å3": {"Ca": 17.8, "Mg": 42.6, "Zn": 38.9}}, "ground_state": {"method": "r²SCAN", "program": "our DFT code", "energy_above_hull_meV_per_atom": 26, "magnetic_order": "none"}, "run_times": {"this_property": ["Our DFT code, r²SCAN single point with Bader charges (10 atoms, 324 k-points): 16 s on 4 vCPUs (AMD EPYC)."]}}